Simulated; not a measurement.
{"material": "amorphous Sc₀.₇B₀.₃O₀.₉₁N₀.₃₉ on GaN", "family": "amorphous insulators on GaN and silicon carbide", "design": {"channel": "GaN", "host": "Sc", "guest": "B", "share": 0.3, "nitrogen": 0.3}, "what": "one cell of amorphous Sc₀.₇B₀.₃O₀.₉₁N₀.₃₉", "formula": "Sc35B15N20O45", "method": "Quenched from the melt with the learned potential PET-MAD, which also gave the vibrations, and relaxed with its cell in r²SCAN (our DFT code). The gap with vibrations is from one snapshot, so its difference from the gap at rest is noisy. A gap is at Γ. It passes over one filled level for every 20 anions, and up to as many empty ones that are spread over fewer than ten atoms. The optical permittivity is from r²SCAN in VASP.", "check_against_measurements": {"summary": "Barriers for holes were compared with 18 photoemission values from three groups, mostly of simple oxides on GaN. A change of insulator within one group's values was 0.63 eV off, against 1.03 eV for predicting no change, but among the metal oxides alone it was hardly better than predicting no change. Barriers for electrons failed the same check (1.6 eV off, no better than no change), and oxynitrides, the interface's own dipole and the other properties are unchecked.", "properties": {"barrier for holes": {"bar": "missed, with an error in a change of 0.63 eV, where 0.5 was allowed and predicting no change gives 1.03", "least_change_taken_as_resolved": "0.65 eV"}}, "failed": {"barrier for electrons": "an error in a change of 1.63 eV, against a bar of 0.50 and 1.60 for predicting no change"}}, "known_limit": "Against 12 measured cases on GaN and SiC, ten of this method's conduction edges were within about 0.8 eV, as often high as low. MgO's was about 3 eV too low, and that of an oxide of Al and Ti 1.5 eV too high. So a change in the barrier for electrons between insulators was no better than predicting none.", "caveats": ["By our own rule, a cell is partly crystallised if its cations' strongest Bragg peak is over half a perfect crystal's. Glassy ones have 0.15 to 0.4 of it, and some lie between.", "The hybrid's gaps of these glasses can miss those of real films by about 2 eV either way. Silica's is 9.9 eV against a measured 8.9 (Afanas'ev and Stesmans, 2000), and MgO's barriers on GaN are 2.3 eV for holes and 0.1 for electrons, against a measured 1.2 and 2.8 (Supardan and colleagues, 2019)."], "quench_ps": 13.8, "partly_crystallised": false, "density_g_cm3": 3.081, "optical_permittivity_zz": 4.135, "gap_ev": {"r2scan": 3.515, "hse06": 4.499, "dielectric_dependent_pbe0": 5.177, "dielectric_dependent_pbe0_with_vibrations": 5.169}, "cations": {"B": {"anions_around": 2.667, "median_bond_angstrom": 1.379}, "Sc": {"anions_around": 5.6, "median_bond_angstrom": 2.128}}, "largest_force_left_ev_angstrom": 0.135, "structure_from_learned_potential": {"lattice_angstrom": [[11.423, 0.0, 0.0], [0.0, 11.423, 0.0], [0.0, 0.0, 11.423]], "sites_fractional": [["O", 0.9326, 0.8893, 0.9341], ["O", 0.0582, 0.713, 0.7232], ["O", 0.7317, 0.325, 0.1354], ["N", 0.4545, 0.6021, 0.3629], ["B", 0.8409, 0.0141, 0.2197], ["O", 0.1124, 0.0592, 0.8244], ["O", 0.838, 0.6162, 0.4499], ["Sc", 0.8858, 0.7879, 0.0983], ["Sc", 0.5439, 0.6563, 0.1939], ["B", 0.0458, 0.365, 0.142], ["N", 0.2263, 0.2095, 0.5182], ["B", 0.7176, 0.1368, 0.6495], ["Sc", 0.8018, 0.329, 0.5319], ["Sc", 0.2204, 0.7054, 0.7839], ["B", 0.4588, 0.4895, 0.3434], ["O", 0.8922, 0.9405, 0.7306], ["B", 0.6582, 0.5113, 0.8385], ["Sc", 0.7749, 0.4636, 0.0441], ["Sc", 0.1328, 0.1057, 0.6394], ["Sc", 0.6254, 0.7746, 0.9288], ["O", 0.6248, 0.5163, 0.7276], ["N", 0.7674, 0.1132, 0.8989], ["O", 0.0786, 0.7464, 0.487], ["O", 0.2503, 0.974, 0.6325], ["Sc", 0.206, 0.8867, 0.4781], ["Sc", 0.1813, 0.4322, 0.7927], ["O", 0.493, 0.0307, 0.2038], ["N", 0.6345, 0.1979, 0.321], ["O", 0.7492, 0.577, 0.8847], ["N", 0.7746, 0.2301, 0.712], ["O", 0.4069, 0.0798, 0.8359], ["B", 0.1412, 0.5062, 0.3246], ["O", 0.0423, 0.5136, 0.3962], ["Sc", 0.9052, 0.0668, 0.4829], ["Sc", 0.4958, 0.7557, 0.4482], ["O", 0.8571, 0.6922, 0.6573], ["Sc", 0.3672, 0.2224, 0.929], ["Sc", 0.1974, 0.173, 0.1483], ["N", 0.844, 0.0781, 0.1123], ["O", 0.9507, 0.4413, 0.138], ["O", 0.2071, 0.4079, 0.3373], ["N", 0.6448, 0.7452, 0.5443], ["O", 0.6048, 0.9389, 0.9872], ["N", 0.2345, 0.5765, 0.9072], ["B", 0.1372, 0.9131, 0.185], ["Sc", 0.586, 0.0612, 0.8685], ["O", 0.1499, 0.4025, 0.0973], ["Sc", 0.9735, 0.8358, 0.6137], ["N", 0.4666, 0.3849, 0.2907], ["N", 0.5481, 0.2195, 0.9575], ["Sc", 0.9105, 0.6385, 0.8261], ["Sc", 0.716, 0.5822, 0.5847], ["Sc", 0.3486, 0.9363, 0.7655], ["Sc", 0.6572, 0.3858, 0.3063], ["O", 0.4068, 0.5551, 0.0889], ["Sc", 0.1151, 0.929, 0.9674], ["O", 0.9804, 0.2285, 0.5435], ["O", 0.3498, 0.2687, 0.1099], ["N", 0.1997, 0.0006, 0.1164], ["O", 0.0355, 0.2546, 0.1864], ["B", 0.4609, 0.7503, 0.7722], ["B", 0.2695, 0.1727, 0.4165], ["O", 0.0993, 0.2571, 0.7762], ["B", 0.8027, 0.0914, 0.0061], ["O", 0.9312, 0.6481, 0.005], ["O", 0.3728, 0.7424, 0.689], ["N", 0.7335, 0.1437, 0.5207], ["O", 0.7663, 0.8202, 0.832], ["N", 0.0125, 0.4856, 0.853], ["N", 0.304, 0.1389, 0.3102], ["O", 0.877, 0.4591, 0.6262], ["Sc", 0.075, 0.7385, 0.2922], ["O", 0.8875, 0.0777, 0.3121], ["Sc", 0.71, 0.8653, 0.6555], ["Sc", 0.3412, 0.7334, 0.0169], ["Sc", 0.8741, 0.5335, 0.302], ["Sc", 0.9374, 0.3551, 0.7575], ["N", 0.4363, 0.8006, 0.1483], ["O", 0.6791, 0.7378, 0.0872], ["B", 0.5825, 0.3273, 0.9458], ["Sc", 0.4161, 0.5131, 0.9149], ["O", 0.6094, 0.7841, 0.3122], ["B", 0.7858, 0.2221, 0.8386], ["O", 0.8454, 0.3537, 0.3534], ["B", 0.6726, 0.1622, 0.4219], ["O", 0.0499, 0.9866, 0.5398], ["O", 0.167, 0.5891, 0.2424], ["O", 0.1823, 0.1999, 0.9621], ["B", 0.8656, 0.8919, 0.8363], ["Sc", 0.1117, 0.3444, 0.4916], ["O", 0.8322, 0.8991, 0.5075], ["Sc", 0.3468, 0.9393, 0.2502], ["O", 0.6547, 0.0445, 0.6934], ["N", 0.167, 0.8937, 0.3062], ["Sc", 0.0774, 0.5484, 0.0078], ["O", 0.903, 0.7062, 0.2596], ["O", 0.5301, 0.8528, 0.7636], ["Sc", 0.4651, 0.1966, 0.2371], ["O", 0.7898, 0.9076, 0.23], ["Sc", 0.855, 0.2397, 0.2165], ["O", 0.3432, 0.3677, 0.8385], ["O", 0.7154, 0.5343, 0.2142], ["O", 0.6726, 0.4336, 0.481], ["Sc", 0.7675, 0.777, 0.3925], ["Sc", 0.9942, 0.5905, 0.5657], ["B", 0.1279, 0.1714, 0.8609], ["N", 0.0627, 0.8286, 0.1249], ["N", 0.4692, 0.6836, 0.8786], ["O", 0.8311, 0.3198, 0.8953], ["Sc", 0.3151, 0.4345, 0.1823], ["O", 0.1252, 0.4613, 0.6224], ["N", 0.2512, 0.8419, 0.8909], ["N", 0.6035, 0.4432, 0.9357], ["O", 0.373, 0.8772, 0.422], ["Sc", 0.598, 0.9, 0.1608]]}, "structure_after_r2scan": {"lattice_angstrom": [[11.38, 0.375, 0.197], [0.375, 11.811, 0.126], [0.197, 0.126, 10.986]], "sites_fractional": [["O", 0.9125, 0.8999, 0.9608], ["O", 0.0608, 0.7743, 0.8049], ["O", 0.7323, 0.313, 0.1577], ["N", 0.5077, 0.6079, 0.4243], ["B", 0.8668, 0.0334, 0.2165], ["O", 0.0991, 0.0592, 0.8318], ["O", 0.8073, 0.5911, 0.4496], ["Sc", 0.8939, 0.7772, 0.0983], ["Sc", 0.5851, 0.6719, 0.2218], ["B", 0.0443, 0.3824, 0.1261], ["N", 0.1974, 0.1902, 0.4907], ["B", 0.6948, 0.1415, 0.6593], ["Sc", 0.7934, 0.3132, 0.5436], ["Sc", 0.2288, 0.7371, 0.7304], ["B", 0.463, 0.5323, 0.3539], ["O", 0.8727, 0.9344, 0.7476], ["B", 0.6413, 0.4985, 0.8452], ["Sc", 0.7692, 0.4407, 0.0395], ["Sc", 0.1176, 0.1048, 0.6369], ["Sc", 0.6119, 0.7793, 0.9543], ["O", 0.5899, 0.5076, 0.7364], ["N", 0.7701, 0.1262, 0.9155], ["O", 0.15, 0.7654, 0.5632], ["O", 0.2584, 0.9882, 0.6338], ["Sc", 0.2118, 0.9008, 0.4783], ["Sc", 0.1859, 0.4293, 0.7394], ["O", 0.4997, 0.0177, 0.1947], ["N", 0.5761, 0.214, 0.3386], ["O", 0.7381, 0.5538, 0.8811], ["N", 0.7433, 0.233, 0.7198], ["O", 0.4161, 0.09, 0.8522], ["B", 0.1515, 0.5111, 0.3355], ["O", 0.0422, 0.5526, 0.3828], ["Sc", 0.8885, 0.0537, 0.4984], ["Sc", 0.4986, 0.7716, 0.4878], ["O", 0.9099, 0.6869, 0.647], ["Sc", 0.3568, 0.2352, 0.9293], ["Sc", 0.1886, 0.1461, 0.1388], ["N", 0.8987, 0.0994, 0.1102], ["O", 0.9273, 0.4242, 0.1356], ["O", 0.1857, 0.4001, 0.3326], ["N", 0.6569, 0.7421, 0.5752], ["O", 0.6282, 0.942, 0.9943], ["N", 0.2423, 0.5774, 0.7954], ["B", 0.1504, 0.8829, 0.17], ["Sc", 0.5926, 0.0751, 0.8958], ["O", 0.1282, 0.4475, 0.0797], ["Sc", 0.9932, 0.8317, 0.6424], ["N", 0.4558, 0.4594, 0.2636], ["N", 0.5318, 0.2228, 0.0072], ["Sc", 0.8895, 0.6316, 0.828], ["Sc", 0.6577, 0.5578, 0.5633], ["Sc", 0.3644, 0.9546, 0.7693], ["Sc", 0.6264, 0.3843, 0.2964], ["O", 0.3198, 0.5605, 0.027], ["Sc", 0.1119, 0.9027, 0.9432], ["O", 0.9573, 0.2053, 0.5622], ["O", 0.3215, 0.2734, 0.116], ["N", 0.2009, 0.9747, 0.1012], ["O", 0.0606, 0.2741, 0.1763], ["B", 0.4774, 0.7591, 0.7709], ["B", 0.255, 0.1503, 0.3928], ["O", 0.1035, 0.2496, 0.7686], ["B", 0.8363, 0.1043, 0.0099], ["O", 0.9409, 0.6421, 0.9987], ["O", 0.4096, 0.7615, 0.6666], ["N", 0.7093, 0.147, 0.5234], ["O", 0.7766, 0.7934, 0.8499], ["N", 0.0212, 0.4929, 0.825], ["N", 0.3013, 0.1085, 0.2892], ["O", 0.8384, 0.4495, 0.6395], ["Sc", 0.0912, 0.7207, 0.2817], ["O", 0.8905, 0.0918, 0.3217], ["Sc", 0.7094, 0.8713, 0.6794], ["Sc", 0.3508, 0.7351, 0.009], ["Sc", 0.8712, 0.5354, 0.29], ["Sc", 0.9469, 0.3594, 0.7575], ["N", 0.4719, 0.7851, 0.1274], ["O", 0.7109, 0.747, 0.1044], ["B", 0.5657, 0.3244, 0.9761], ["Sc", 0.4041, 0.5218, 0.859], ["O", 0.6259, 0.7981, 0.3326], ["B", 0.779, 0.228, 0.8434], ["O", 0.8976, 0.3547, 0.3757], ["B", 0.6348, 0.1739, 0.432], ["O", 0.0444, 0.9808, 0.5471], ["O", 0.2178, 0.5871, 0.2728], ["O", 0.1835, 0.1937, 0.958], ["B", 0.8571, 0.881, 0.8577], ["Sc", 0.0689, 0.3142, 0.4525], ["O", 0.8302, 0.8953, 0.5235], ["Sc", 0.3549, 0.9267, 0.2358], ["O", 0.6461, 0.0477, 0.7104], ["N", 0.1679, 0.8697, 0.3005], ["Sc", 0.1133, 0.5842, 0.9519], ["O", 0.9072, 0.7084, 0.273], ["O", 0.5394, 0.8602, 0.7803], ["Sc", 0.4599, 0.1778, 0.2058], ["O", 0.8117, 0.9346, 0.2179], ["Sc", 0.8837, 0.2533, 0.2218], ["O", 0.3397, 0.3653, 0.8194], ["O", 0.7131, 0.5287, 0.2067], ["O", 0.6641, 0.4079, 0.4685], ["Sc", 0.7755, 0.7675, 0.4269], ["Sc", 0.9543, 0.5503, 0.5573], ["B", 0.1253, 0.166, 0.8588], ["N", 0.0953, 0.7879, 0.1055], ["N", 0.4798, 0.684, 0.8739], ["O", 0.8327, 0.3196, 0.8952], ["Sc", 0.2971, 0.4456, 0.1657], ["O", 0.0802, 0.4185, 0.5902], ["N", 0.275, 0.8439, 0.8746], ["N", 0.5924, 0.4307, 0.9479], ["O", 0.3805, 0.8791, 0.4117], ["Sc", 0.6349, 0.9073, 0.1755]]}, "run_times": ["r²SCAN and HSE06 on the channel's crystal in our DFT code (4 atoms): 11 s on 16 vCPUs (Intel Xeon).", "melt, quench and vibrations of the glass with PET-MAD, 6 runs (115 atoms): 2,608 to 4,365 s each on 4 vCPUs (AMD EPYC).", "r²SCAN relaxation of the glass in our DFT code, 6 runs (115 atoms): 144 to 782 s each on 16 vCPUs (AMD EPYC, Intel Xeon).", "levels of the glass in our DFT code, once with HSE06 and twice with dielectric-dependent PBE0, 6 runs (115 atoms): 249 to 501 s each on 16 vCPUs (AMD EPYC, Intel Xeon).", "melt and quench of the insulator on the channel with PET-MAD, 10 runs (298 atoms): 774 to 1,953 s each on 16 vCPUs (AMD EPYC, Intel Xeon).", "r²SCAN relaxation of the stack in our DFT code, 10 runs (388 atoms): 407 to 899 s each on 16 vCPUs (AMD EPYC, Intel Xeon)."]}